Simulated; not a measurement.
{"material": "ZrO2 with Sc on 6.25% of the cation sites and H on 3.12% of the anion sites, stress-free", "wanted": "its permittivity, stiffness and piezoelectric constants", "series": ["ZrO2 with 2 Sc on cation sites and 2 X on anion sites, in a cell of 32 formula units, stress-free: the element X changes", "Fluorite oxides with 2 Sc on cation sites and 2 H on anion sites, in a cell of 32 formula units, stress-free: the host changes", "ZrO2 with 2 X on cation sites and 2 H on anion sites, in a cell of 32 formula units, stress-free: the element X changes", "ZrO2 with n Sc on cation sites and n H on anion sites, in a cell of 32 formula units, stress-free: the number n changes"], "method": "Plane-wave PAW DFT in our DFT code, at 0 K, in a neutral periodic cell of 32 formula units, Zr30Sc2O62H2, with a smooth cutoff centred at 570 eV (510 in HSE06). Structures were searched with the learned potential PET-MAD, and relaxed on the forces of r²SCAN+rVV10. The cations are in one fixed quasi-random arrangement. Vacancies and guest anions are on the lowest sites that a search of each stress-free phase found. The search for the tetragonal phase leans against forms in which Hf and Zr lose their eighth bond, so such a form can lie lower. The cell's edges are relaxed and its angles held, but for the monoclinic one. Values in r²SCAN, PBEsol, LDA and HSE06 are each relaxed again in that functional, on its own lattice. Gaps are between the last filled and the first empty level on four k-points that include Γ, after a search for lower electronic states. Optical permittivities and Born charges are by perturbation theory, on k-points that our DFT code refines. The ions' harmonic response, the stiffness and the Berry phases are by finite differences on the k-point (¼, ¼, ¼), and in HSE06 on those four points.", "definitions": "Permittivities are relative and at fixed strain, stiffnesses are at fixed field, and piezoelectric constants are the proper ones. All are those of one domain, with no part from moving walls, hopping defects or a change of phase. Axes 1, 2 and 3 are x, y and z, which lie along or near each cell's a, b and c. In the polar phase a is the long axis, and c points along the polarisation as counted from the fluorite structure. The tetragonal phase has a cell like the fluorite's, and its fourfold axis is that of its largest shift, which is usually a. d33f is along c, with the plane across it clamped. A mean is a third of the trace. The effective polar frequency is that at which one vibration with all the Born charges' strength would give the ions' part of the permittivity. The shifts are means along axis 3, for a field or a strain along it, and linearity is tested only there. Coordinations are Hoppe's effective ones.", "known_errors": ["Mean errors of r²SCAN+rVV10 against measurements at room temperature, with marks that were set beforehand: monoclinic and polar fluorites' static permittivity, 17% on 4 values (mark 25%); bulk yttria-stabilised zirconia's static permittivity, 21% on 4 values (mark 20%) and 44% on 1 change with doping, which misses; doped tetragonal and cubic films' static permittivity, 41% on 6 values (mark 25%), which misses; yttria-stabilised zirconia's optical permittivity, 9% on 1 value (mark 10%).", "For HfO2 and its alloys alone, the sizes were off by these amounts: static permittivity −31 to +145% (8 values).", "For ZrO2 and its alloys alone, the sizes were off by these amounts: static permittivity −11 to +27% (6 values); optical permittivity +9% (1 value).", "Laboratories differ by up to about half on these permittivities. Stiffnesses, piezoelectric constants, strained films and uncompensated vacancies weren't checked against measurements.", "Against denser k-meshes, in one or two doped cells, the semilocal permittivities, stiffnesses and e33 moved by 0.2% at most, and the shears' e by under 2%, but the one k-point splits tetragonal HfO2's two equal principal values by up to 6%.", "In 16 polar cells VASP, along our DFT code's patterns of shifts, differed on average by 2.9% in the ions' part of ε33, 3.7% in e33 and 0.6% in C33.", "In 3 doped hafnias, the standard deviation between two or three quasi-random arrangements was 0 to 2% in the monoclinic phase's mean static permittivity, 1 to 5% in the polar one's, 18 to 39% in the tetragonal one's and 7 to 43% in e33.", "In 5 doped zirconias, the standard deviation between two or three quasi-random arrangements was 0 to 1% in the monoclinic phase's mean static permittivity, 1 to 10% in the polar one's, 2 to 7% in the tetragonal one's and 3 to 32% in e33."], "phases": {"polar orthorhombic (Pca2₁)": {"mean_static_permittivity": {"r²SCAN+rVV10": 24.4, "r²SCAN": 25.1, "PBEsol": 25.7, "LDA": 24.0, "HSE06": 24.1}, "static_permittivity_11_22_33": {"r²SCAN+rVV10": [20.8, 25.6, 26.7], "r²SCAN": [21.3, 26.6, 27.5], "PBEsol": [22.0, 27.5, 27.4], "LDA": [20.7, 25.6, 25.6], "HSE06": [20.5, 25.5, 26.3]}, "mean_optical_permittivity": {"r²SCAN+rVV10": 5.05, "r²SCAN": 5.03, "PBEsol": 5.51, "LDA": 5.5, "HSE06": 4.68}, "e33_C_per_m2": {"r²SCAN+rVV10": -1.46, "r²SCAN": -1.29, "PBEsol": -1.39, "LDA": -1.61, "HSE06": -1.22}, "e31_C_per_m2": {"r²SCAN+rVV10": -1.52, "r²SCAN": -1.77, "PBEsol": -1.42, "LDA": -1.07, "HSE06": -1.83}, "e32_C_per_m2": {"r²SCAN+rVV10": -1.79, "r²SCAN": -1.78, "PBEsol": -1.69, "LDA": -1.61, "HSE06": -1.68}, "e15_C_per_m2": {"r²SCAN+rVV10": -0.24, "r²SCAN": -0.29, "PBEsol": -0.24, "LDA": -0.17, "HSE06": -0.31}, "e24_C_per_m2": {"r²SCAN+rVV10": 0.64, "r²SCAN": 0.64, "PBEsol": 0.68, "LDA": 0.69, "HSE06": 0.55}, "d33_pm_per_V": {"r²SCAN+rVV10": -2.2, "r²SCAN": -1.5, "PBEsol": -2.2, "LDA": -3.1, "HSE06": -1.3}, "d31_pm_per_V": {"r²SCAN+rVV10": -2.2, "r²SCAN": -3.5, "PBEsol": -2.1, "LDA": -0.5, "HSE06": -4.0}, "d32_pm_per_V": {"r²SCAN+rVV10": -3.2, "r²SCAN": -3.0, "PBEsol": -3.1, "LDA": -2.9, "HSE06": -2.5}, "d15_pm_per_V": {"r²SCAN+rVV10": -2.8, "r²SCAN": -3.6, "PBEsol": -3.0, "LDA": -1.9, "HSE06": -3.9}, "d24_pm_per_V": {"r²SCAN+rVV10": 7.7, "r²SCAN": 7.8, "PBEsol": 8.8, "LDA": 8.4, "HSE06": 6.5}, "d33f_pm_per_V": {"r²SCAN+rVV10": -3.92, "r²SCAN": -3.42, "PBEsol": -3.85, "LDA": -4.32, "HSE06": -3.13}, "C11_C22_C33_GPa": {"r²SCAN+rVV10": [369, 377, 373], "r²SCAN": [348, 376, 376], "PBEsol": [357, 364, 361], "LDA": [392, 382, 372], "HSE06": [347, 391, 391]}, "C23_C13_C12_GPa": {"r²SCAN+rVV10": [125, 109, 143], "r²SCAN": [124, 101, 132], "PBEsol": [124, 110, 141], "LDA": [131, 126, 161], "HSE06": [128, 99, 131]}, "C44_C55_C66_GPa": {"r²SCAN+rVV10": [83, 86, 120], "r²SCAN": [82, 81, 115], "PBEsol": [78, 81, 114], "LDA": [82, 90, 123], "HSE06": [85, 80, 116]}, "Hill_bulk_and_shear_moduli_GPa": {"r²SCAN+rVV10": [208, 106], "r²SCAN": [201, 103], "PBEsol": [203, 100], "LDA": [220, 106], "HSE06": [204, 105]}, "gap_eV": {"r²SCAN+rVV10": 4.33, "r²SCAN": 4.34, "PBEsol": 3.81, "LDA": 3.8, "HSE06": 5.42}, "lattice_constants_A": {"r²SCAN+rVV10": [5.259, 5.056, 5.085], "r²SCAN": [5.275, 5.067, 5.1], "PBEsol": [5.245, 5.046, 5.073], "LDA": [5.201, 5.012, 5.033], "HSE06": [5.257, 5.053, 5.085]}, "what_explains_them_in_r²SCAN+rVV10": {"volume_per_cation_site_A3": 33.81, "density_g_per_cm3": 5.864, "by_element": {"Sc": {"coordination": 6.9, "bond_A": 2.154, "bader_charge_e": 2.11, "mean_born_charge_e": 3.93, "shift_against_O_pm_per_MV_per_cm": 0.97, "shift_against_O_pm_per_percent_of_strain": -1.46}, "Zr": {"coordination": 6.8, "bond_A": 2.144, "bader_charge_e": 2.68, "mean_born_charge_e": 5.35, "shift_against_O_pm_per_MV_per_cm": 0.88, "shift_against_O_pm_per_percent_of_strain": -1.07}, "O": {"coordination": 3.4, "bond_A": 2.142, "bader_charge_e": -1.35, "mean_born_charge_e": -2.68}, "H": {"coordination": 3.0, "bond_A": 2.195, "bader_charge_e": -0.65, "mean_born_charge_e": -0.99, "shift_against_O_pm_per_MV_per_cm": -0.71, "shift_against_O_pm_per_percent_of_strain": 0.67}}, "largest_shear_stress_that_the_held_shape_leaves_GPa": 0.2, "anions'_mean_polar_shift_A": 0.283, "vacancies'_and_guest_anions'_sites": [{"what": "H", "bonded_sites": ["Sc", "Zr", "Zr"], "nearest_dopant_A": 2.0}, {"what": "H", "bonded_sites": ["Sc", "Zr", "Zr"], "nearest_dopant_A": 2.0}], "effective_polar_frequency_per_cm": 316, "ions'_part_of_the_permittivity_33": {"linear": 21.7, "between fields of ±1 MV/cm": 21.7}, "with_the_ions_clamped": {"e33_C_per_m2": 0.63, "C33_GPa": 416}, "ions'_part_of_e33_C_per_m2": {"linear": -2.09, "between strains of ±0.5%": -2.1}}}, "tetragonal (P4₂/nmc)": {"mean_static_permittivity": {"r²SCAN+rVV10": 45.1, "r²SCAN": 51.3, "PBEsol": 48.1, "LDA": 38.4, "HSE06": 47.9}, "static_permittivity's_principal_values": {"r²SCAN+rVV10": [18.8, 57.4, 59.0], "r²SCAN": [18.7, 65.5, 69.8], "PBEsol": [20.3, 61.0, 63.0], "LDA": [20.9, 46.0, 48.2], "HSE06": [18.9, 60.3, 64.5]}, "mean_optical_permittivity": {"r²SCAN+rVV10": 5.11, "r²SCAN": 5.07, "PBEsol": 5.59, "LDA": 5.61, "HSE06": 4.73}, "Hill_bulk_and_shear_moduli_GPa": {"r²SCAN+rVV10": [186, 74]}, "gap_eV": {"r²SCAN+rVV10": 4.35, "r²SCAN": 4.38, "PBEsol": 3.7, "LDA": 3.59, "HSE06": 5.36}, "lattice_constants_A": {"r²SCAN+rVV10": [5.187, 5.076, 5.076], "r²SCAN": [5.214, 5.087, 5.087], "PBEsol": [5.163, 5.064, 5.064], "LDA": [5.096, 5.025, 5.025], "HSE06": [5.188, 5.07, 5.07]}, "share_of_Hf_and_Zr_with_eight_bonds_of_those_that_vacancies_allow": {"r²SCAN+rVV10": 1.0, "r²SCAN": 1.0, "PBEsol": 1.0, "LDA": 1.0, "HSE06": 1.0}, "what_explains_them_in_r²SCAN+rVV10": {"volume_per_cation_site_A3": 33.41, "density_g_per_cm3": 5.933, "by_element": {"Sc": {"coordination": 6.5, "bond_A": 2.138, "bader_charge_e": 2.11, "mean_born_charge_e": 3.97, "shift_against_O_pm_per_MV_per_cm": 2.34}, "Zr": {"coordination": 6.7, "bond_A": 2.154, "bader_charge_e": 2.69, "mean_born_charge_e": 5.43, "shift_against_O_pm_per_MV_per_cm": 2.1}, "O": {"coordination": 3.4, "bond_A": 2.154, "bader_charge_e": -1.35, "mean_born_charge_e": -2.72}, "H": {"coordination": 2.5, "bond_A": 2.126, "bader_charge_e": -0.63, "mean_born_charge_e": -0.98, "shift_against_O_pm_per_MV_per_cm": -1.55}}, "largest_shear_stress_that_the_held_shape_leaves_GPa": 0.4, "anions'_mean_tetragonal_shift_along_a_b_c_A": [0.26, 0.0, 0.01], "vacancies'_and_guest_anions'_sites": [{"what": "H", "bonded_sites": ["Sc", "Zr", "Zr", "Zr"], "nearest_dopant_A": 2.1}, {"what": "H", "bonded_sites": ["Sc", "Zr", "Zr", "Zr"], "nearest_dopant_A": 2.1}], "effective_polar_frequency_per_cm": 222, "ions'_part_of_the_permittivity_33": {"linear": 53.4, "between fields of ±1 MV/cm": 53.3}}}, "monoclinic (P2₁/c)": {"mean_static_permittivity": {"r²SCAN+rVV10": 19.1, "r²SCAN": 19.5, "PBEsol": 19.9, "LDA": 18.8, "HSE06": 18.7}, "static_permittivity's_principal_values": {"r²SCAN+rVV10": [15.9, 20.1, 21.2], "r²SCAN": [16.4, 20.4, 21.6], "PBEsol": [16.7, 20.9, 22.3], "LDA": [15.7, 19.7, 21.1], "HSE06": [16.0, 19.5, 20.6]}, "mean_optical_permittivity": {"r²SCAN+rVV10": 4.86, "r²SCAN": 4.83, "PBEsol": 5.28, "LDA": 5.28, "HSE06": 4.5}, "Hill_bulk_and_shear_moduli_GPa": {"r²SCAN+rVV10": [187, 90]}, "gap_eV": {"r²SCAN+rVV10": 4.26, "r²SCAN": 4.28, "PBEsol": 3.72, "LDA": 3.72, "HSE06": 5.42}, "lattice_constants_A": {"r²SCAN+rVV10": [5.303, 5.137, 5.208], "r²SCAN": [5.33, 5.156, 5.207], "PBEsol": [5.296, 5.131, 5.193], "LDA": [5.246, 5.091, 5.161], "HSE06": [5.316, 5.15, 5.185]}, "what_explains_them_in_r²SCAN+rVV10": {"angles_deg": [90.0, 90.0, 99.4], "volume_per_cation_site_A3": 34.99, "density_g_per_cm3": 5.667, "by_element": {"Sc": {"coordination": 6.8, "bond_A": 2.149, "bader_charge_e": 2.11, "mean_born_charge_e": 3.92, "shift_against_O_pm_per_MV_per_cm": 0.62}, "Zr": {"coordination": 6.7, "bond_A": 2.139, "bader_charge_e": 2.68, "mean_born_charge_e": 5.26, "shift_against_O_pm_per_MV_per_cm": 0.55}, "O": {"coordination": 3.5, "bond_A": 2.14, "bader_charge_e": -1.34, "mean_born_charge_e": -2.64}, "H": {"coordination": 3.0, "bond_A": 2.147, "bader_charge_e": -0.63, "mean_born_charge_e": -0.92, "shift_against_O_pm_per_MV_per_cm": -0.03}}, "vacancies'_and_guest_anions'_sites": [{"what": "H", "bonded_sites": ["Sc", "Zr", "Zr"], "nearest_dopant_A": 2.0}, {"what": "H", "bonded_sites": ["Sc", "Zr", "Zr"], "nearest_dopant_A": 2.0}], "effective_polar_frequency_per_cm": 360, "ions'_part_of_the_permittivity_33": {"linear": 15.1, "between fields of ±1 MV/cm": 15.1}}}}, "changes": {"from": "ZrO2, stress-free", "the polar phase's mean static permittivity": {"r²SCAN+rVV10": -0.6, "r²SCAN": -0.7, "PBEsol": -0.7, "LDA": -0.5, "HSE06": -0.7, "methods_agree_on_the_sign": "yes"}, "the polar phase's e33, in C/m²": {"r²SCAN+rVV10": 0.2, "r²SCAN": 0.19, "PBEsol": 0.17, "LDA": 0.17, "HSE06": 0.19, "methods_agree_on_the_sign": "yes"}, "the polar phase's d33 with its plane clamped, in pm/V": {"r²SCAN+rVV10": 0.51, "r²SCAN": 0.48, "PBEsol": 0.44, "LDA": 0.44, "HSE06": 0.43, "methods_agree_on_the_sign": "yes"}, "the tetragonal phase's mean static permittivity": {"r²SCAN+rVV10": -3.6, "r²SCAN": -5.5, "PBEsol": -3.4, "LDA": -1.8, "HSE06": -4.4, "methods_agree_on_the_sign": "yes"}, "the monoclinic phase's mean static permittivity": {"r²SCAN+rVV10": -0.7, "r²SCAN": -0.6, "PBEsol": -0.7, "LDA": -0.7, "HSE06": -0.5, "methods_agree_on_the_sign": "yes"}}, "r²SCAN+rVV10_structure_of_the_polar_phase": {"cell_A": [[10.519, 0.0, 0.0], [0.0, 10.112, 0.0], [0.0, 0.0, 10.17]], "fractional_positions": {"Sc": "0.9790 0.9832 0.9944; 0.7704 0.4826 0.7457", "Zr": "0.9847 0.9913 0.5014; 0.0143 0.7571 0.7515; 0.0151 0.7599 0.2497; 0.9823 0.4914 0.9969; 0.9827 0.4930 0.5024; 0.0138 0.2571 0.7511; 0.0139 0.2625 0.2556; 0.7668 0.9911 0.7500; 0.7682 0.9935 0.2492; 0.7366 0.7615 0.0063; 0.7356 0.7579 0.4999; 0.7658 0.4922 0.2505; 0.7368 0.2578 0.9999; 0.7339 0.2591 0.5016; 0.4842 0.9913 0.9986; 0.4846 0.9925 0.4993; 0.5103 0.7605 0.7466; 0.5147 0.7597 0.2505; 0.4883 0.4918 0.0001; 0.4860 0.4903 0.5015; 0.5177 0.2599 0.7507; 0.5164 0.2582 0.2503; 0.2622 0.9915 0.7516; 0.2635 0.9910 0.2500; 0.2320 0.7598 0.0011; 0.2338 0.7582 0.4997; 0.2654 0.4918 0.7494; 0.2660 0.4920 0.2486; 0.2400 0.2612 0.9977; 0.2349 0.2589 0.5000", "O": "0.8631 0.8530 0.8743; 0.8840 0.8548 0.6248; 0.8667 0.8574 0.3749; 0.8803 0.8514 0.1253; 0.9277 0.5915 0.8217; 0.8166 0.5907 0.5686; 0.9336 0.5904 0.3196; 0.8140 0.5880 0.0681; 0.8694 0.3503 0.8751; 0.8831 0.3547 0.6246; 0.8666 0.3557 0.3752; 0.8868 0.3559 0.1250; 0.9338 0.0875 0.8164; 0.8158 0.0891 0.5690; 0.9357 0.0909 0.3199; 0.8233 0.0929 0.0720; 0.6151 0.8843 0.8749; 0.6338 0.8929 0.6253; 0.6156 0.8941 0.3746; 0.6335 0.8969 0.1248; 0.5677 0.6593 0.5723; 0.6835 0.6609 0.3178; 0.5676 0.6614 0.0676; 0.6178 0.3939 0.8752; 0.6328 0.3925 0.6244; 0.6168 0.3947 0.3746; 0.6358 0.3930 0.1252; 0.6819 0.1561 0.8221; 0.5665 0.1590 0.5704; 0.6837 0.1602 0.3200; 0.5661 0.1587 0.0697; 0.3639 0.8558 0.8738; 0.3829 0.8568 0.6242; 0.3658 0.8557 0.3742; 0.3835 0.8571 0.1237; 0.4394 0.5900 0.8184; 0.3181 0.5912 0.5709; 0.4342 0.5903 0.3195; 0.3166 0.5893 0.0683; 0.3674 0.3572 0.8742; 0.3837 0.3551 0.6246; 0.3662 0.3566 0.3740; 0.3866 0.3564 0.1237; 0.4326 0.0901 0.8198; 0.3150 0.0900 0.5693; 0.4327 0.0905 0.3195; 0.3119 0.0904 0.0685; 0.1150 0.8911 0.8743; 0.1336 0.8939 0.6244; 0.1163 0.8944 0.3752; 0.1321 0.8946 0.1252; 0.1833 0.6578 0.8203; 0.0675 0.6595 0.5707; 0.1841 0.6601 0.3193; 0.0667 0.6569 0.0713; 0.1172 0.3938 0.8751; 0.1342 0.3941 0.6253; 0.1160 0.3961 0.3754; 0.1350 0.3842 0.1247; 0.1817 0.1591 0.8244; 0.0666 0.1607 0.5684; 0.1825 0.1614 0.3159", "H": "0.6825 0.6593 0.8222; 0.0675 0.1597 0.0721"}}, "run_times": ["one phase's search with PET-MAD, and its r²SCAN+rVV10 relaxations in our DFT code, 6 runs (96 atoms): 499 to 3,267 s each on 8 vCPUs (AMD EPYC, Intel Xeon).", "r²SCAN+rVV10 relaxations and responses to fields and strains, for 3 phases, in our DFT code (96 atoms): 4,624 s on 16 vCPUs (Intel Xeon Platinum 8488C).", "the phases relaxed again in r²SCAN, in our DFT code, with steps from PET-MAD (96 atoms): 162 s on 8 vCPUs (AMD EPYC).", "r²SCAN relaxations and responses to fields and strains, for 3 phases, in our DFT code (96 atoms): 1,051 s on 16 vCPUs (AMD EPYC).", "the phases relaxed again in PBEsol, in our DFT code, with steps from PET-MAD (96 atoms): 113 s on 8 vCPUs (AMD EPYC).", "PBEsol relaxations and responses to fields and strains, for 3 phases, in our DFT code (96 atoms): 2,488 s on 16 vCPUs (Intel Xeon).", "the phases relaxed again in LDA, in our DFT code, with steps from PET-MAD (96 atoms): 224 s on 8 vCPUs (Intel Xeon).", "LDA relaxations and responses to fields and strains, for 3 phases, in our DFT code (96 atoms): 945 s on 16 vCPUs (Intel Xeon 6975P-C).", "HSE06 relaxations and responses to fields and strains, for 3 phases, in our DFT code (96 atoms): 355 s on one H100."]}